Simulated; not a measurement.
{"formula": "Li4NCl", "space_group": "R-3m", "property": "electric field gradients and quadrupole couplings", "method": {"name": "r²SCAN", "program": "dft", "known_error": "In our tests on 74 crystals, 83 quadrupole couplings of various elements lay typically 10% from the measured ones, and within 25% four times in five, though small ones can be far off."}, "notes": ["The gradients are for atoms at rest. Vzz is the tensor's principal value of largest size. A coupling is the size of eQVzz/h, for the isotope's tabulated quadrupole moment Q (Stone, IAEA, INDC(NDS)-0833, 2021). A site's number counts its element's sites in the structure's order.", "The remaining notes are on the crystal's structure and ground state.", "The gap in r²SCAN is typically 20 to 30% too narrow, by our tests."], "structure": {"cell": {"a": 3.625, "c": 19.713}, "sites": [["Li", "6c", 0, 0, 0.0966], ["Li", "6c", 0, 0, 0.3443], ["N", "3a", 0, 0, 0], ["Cl", "3b", 0, 0, 0.5]], "relaxed_in": "r²SCAN", "starting_structure": "a calculated one from the Materials Project"}, "values": {"sites": {"Li1": {"Vzz_1e21_V_per_m2": -0.43, "asymmetry": 0.0, "isotope": "7Li", "quadrupole_coupling_size_MHz": 0.415, "highest_NQR_line_MHz": 0.207}, "Li2": {"Vzz_1e21_V_per_m2": 0.39, "asymmetry": 0.0, "isotope": "7Li", "quadrupole_coupling_size_MHz": 0.378, "highest_NQR_line_MHz": 0.189}, "N": {"Vzz_1e21_V_per_m2": 0.21, "asymmetry": 0.0, "isotope": "14N", "quadrupole_coupling_size_MHz": 0.103, "highest_NQR_line_MHz": 0.077}, "Cl": {"Vzz_1e21_V_per_m2": 0.92, "asymmetry": 0.0, "Vzz_axis": "along c", "isotope": "35Cl", "quadrupole_coupling_size_MHz": 1.83, "highest_NQR_line_MHz": 0.913}}}, "ground_state": {"method": "r²SCAN", "program": "dft", "energy_above_hull_meV_per_atom": 0, "magnetic_order": "none"}, "notes_on_the_results": {"notes": ["By Löwdin's projections, Cl's p orbital along the axis of Vzz holds 1.90 electrons, and the two across it 1.92 each on average. These counts move charge from anions to cations, so they compare only between sites with like neighbours, and to about 0.03 electron. In our tests an imbalance of under 0.2 electron followed the gradient poorly."]}, "run_times": {"this_property": ["r²SCAN single point with electric field gradients (6 atoms, 500 k-points): 4 s on 4 vCPUs (AMD EPYC).", "r²SCAN single point (6 atoms, 500 k-points): 4 s on 4 vCPUs (AMD EPYC).", "Together these used 32 vCPU-seconds."]}}